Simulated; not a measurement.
{"formula": "Ca3ZnGe5O14", "space_group": "P321", "property": "shifts of the vibrations at Γ with pressure", "method": {"name": "harmonic modes at Γ, from force constants by perturbation theory in r²SCAN, in cells with 2% less and more volume, with the shape and atoms relaxed", "program": "The DFT code, with our own scripts for the modes and their slopes", "known_error": "In our tests on 14 insulators without moments, half of 62 measured slopes, all under 10 cm⁻¹ per GPa, were met within 0.4, and nine in ten within 1.1."}, "notes": ["A Grüneisen parameter is −d ln ν/d ln V, and a slope is that times the frequency over the bulk modulus, both at zero pressure and 0 K.", "In our tests, two codes' Grüneisen parameters differed by up to 0.15 for lines above 170 cm⁻¹, and mostly by up to 0.4 for those from 90 to 150, and none under 90 was compared. For a line near 90 cm⁻¹ that pressure softens fast, they were −5.9 and −4.4.", "Polar modes are taken at their transverse frequencies.", "The remaining notes are on the crystal's structure and ground state.", "The gap in r²SCAN is typically 20 to 30% too narrow, by our tests."], "values": {"highest_mode_slope_cm-1_per_GPa": 4.1, "highest_mode_gruneisen_parameter": 0.5, "least_gruneisen_parameter_of_modes_from_50_cm-1": -5.0, "modes": [{"frequency_cm-1": 73, "symmetry": "A2", "allowed_in": "infrared", "gruneisen_parameter": 0.9, "slope_cm-1_per_GPa": 0.6, "kinetic_energy_and_motion": "O 72%, Ge 19%"}, {"frequency_cm-1": 86, "symmetry": "E", "allowed_in": "Raman and infrared", "gruneisen_parameter": -4.3, "slope_cm-1_per_GPa": -3.6, "kinetic_energy_and_motion": "Ge 58%, O 27%"}, {"frequency_cm-1": 102, "symmetry": "A2", "allowed_in": "infrared", "gruneisen_parameter": -5.0, "slope_cm-1_per_GPa": -5.0, "kinetic_energy_and_motion": "O 70%, Ca 23%"}, {"frequency_cm-1": 112, "symmetry": "E", "allowed_in": "Raman and infrared", "gruneisen_parameter": -1.6, "slope_cm-1_per_GPa": -1.8, "kinetic_energy_and_motion": "O 58%, Ge 27%"}, {"frequency_cm-1": 122, "symmetry": "E", "allowed_in": "Raman and infrared", "gruneisen_parameter": 2.5, "slope_cm-1_per_GPa": 3.0, "kinetic_energy_and_motion": "Ca 62%, Zn 23%"}, {"frequency_cm-1": 134, "symmetry": "E", "allowed_in": "Raman and infrared", "gruneisen_parameter": 0.6, "slope_cm-1_per_GPa": 0.8, "kinetic_energy_and_motion": "Ge 43%, O 30%, Ca 22%"}, {"frequency_cm-1": 163, "symmetry": "A2", "allowed_in": "infrared", "gruneisen_parameter": -0.1, "slope_cm-1_per_GPa": -0.2, "kinetic_energy_and_motion": "Ge 49%, Zn 27%, Ca 15%"}, {"frequency_cm-1": 165, "symmetry": "A1", "allowed_in": "Raman", "gruneisen_parameter": 0.8, "slope_cm-1_per_GPa": 1.3, "kinetic_energy_and_motion": "Ge 55%, O 26%, Ca 19%"}, {"frequency_cm-1": 169, "symmetry": "E", "allowed_in": "Raman and infrared", "gruneisen_parameter": 2.2, "slope_cm-1_per_GPa": 3.7, "kinetic_energy_and_motion": "O 32%, Ge 25%, Ca 23%"}, {"frequency_cm-1": 173, "symmetry": "A1", "allowed_in": "Raman", "gruneisen_parameter": 1.46, "slope_cm-1_per_GPa": 2.5, "kinetic_energy_and_motion": "Ge 59%, O 24%, Ca 17%"}, {"frequency_cm-1": 176, "symmetry": "A2", "allowed_in": "infrared", "gruneisen_parameter": 1.45, "slope_cm-1_per_GPa": 2.5, "kinetic_energy_and_motion": "Ca 43%, O 28%, Ge 20%"}, {"frequency_cm-1": 207, "symmetry": "E", "allowed_in": "Raman and infrared", "gruneisen_parameter": 1.4, "slope_cm-1_per_GPa": 2.8, "kinetic_energy_and_motion": "Ca 58%, O 28%"}, {"frequency_cm-1": 218, "symmetry": "E", "allowed_in": "Raman and infrared", "gruneisen_parameter": 2.04, "slope_cm-1_per_GPa": 4.4, "kinetic_energy_and_motion": "O 42%, Ca 38%, Ge 20%"}, {"frequency_cm-1": 221, "symmetry": "A1", "allowed_in": "Raman", "gruneisen_parameter": 2.45, "slope_cm-1_per_GPa": 5.3, "kinetic_energy_and_motion": "Ca 59%, O 21%, Ge 20%"}, {"frequency_cm-1": 229, "symmetry": "A2", "allowed_in": "infrared", "gruneisen_parameter": 1.44, "slope_cm-1_per_GPa": 3.2, "kinetic_energy_and_motion": "Ge 38%, Ca 27%, Zn 25%"}, {"frequency_cm-1": 240, "symmetry": "E", "allowed_in": "Raman and infrared", "gruneisen_parameter": 0.83, "slope_cm-1_per_GPa": 1.9, "kinetic_energy_and_motion": "O 69%"}, {"frequency_cm-1": 254, "symmetry": "E", "allowed_in": "Raman and infrared", "gruneisen_parameter": 1.02, "slope_cm-1_per_GPa": 2.5, "kinetic_energy_and_motion": "Ge 39%, O 38%"}, {"frequency_cm-1": 260, "symmetry": "E", "allowed_in": "Raman and infrared", "gruneisen_parameter": 1.1, "slope_cm-1_per_GPa": 2.8, "kinetic_energy_and_motion": "O 59%, Ge 38%"}, {"frequency_cm-1": 280, "symmetry": "A1", "allowed_in": "Raman", "gruneisen_parameter": 0.71, "slope_cm-1_per_GPa": 1.9, "kinetic_energy_and_motion": "O 98%"}, {"frequency_cm-1": 280, "symmetry": "E", "allowed_in": "Raman and infrared", "gruneisen_parameter": 1.07, "slope_cm-1_per_GPa": 2.9, "kinetic_energy_and_motion": "O 69%, Ge 25%"}, {"frequency_cm-1": 286, "symmetry": "A2", "allowed_in": "infrared", "gruneisen_parameter": 2.41, "slope_cm-1_per_GPa": 6.7, "kinetic_energy_and_motion": "Ca 41%, O 28%, Zn 17%"}, {"frequency_cm-1": 287, "symmetry": "A2", "allowed_in": "infrared", "gruneisen_parameter": 1.17, "slope_cm-1_per_GPa": 3.3, "kinetic_energy_and_motion": "Ge 39%, O 29%, Ca 25%"}, {"frequency_cm-1": 308, "symmetry": "E", "allowed_in": "Raman and infrared", "gruneisen_parameter": 0.85, "slope_cm-1_per_GPa": 2.6, "kinetic_energy_and_motion": "O 57%, Ge 24%, Ca 19%"}, {"frequency_cm-1": 338, "symmetry": "E", "allowed_in": "Raman and infrared", "gruneisen_parameter": 1.07, "slope_cm-1_per_GPa": 3.5, "kinetic_energy_and_motion": "O 84%"}, {"frequency_cm-1": 359, "symmetry": "E", "allowed_in": "Raman and infrared", "gruneisen_parameter": 0.95, "slope_cm-1_per_GPa": 3.3, "kinetic_energy_and_motion": "O 89%"}, {"frequency_cm-1": 382, "symmetry": "E", "allowed_in": "Raman and infrared", "gruneisen_parameter": 0.58, "slope_cm-1_per_GPa": 2.2, "kinetic_energy_and_motion": "O 78%, Ge 19%"}, {"frequency_cm-1": 386, "symmetry": "A1", "allowed_in": "Raman", "gruneisen_parameter": 1.13, "slope_cm-1_per_GPa": 4.3, "kinetic_energy_and_motion": "O 82%, Ge 17%"}, {"frequency_cm-1": 438, "symmetry": "A2", "allowed_in": "infrared", "gruneisen_parameter": 1.11, "slope_cm-1_per_GPa": 4.8, "kinetic_energy_and_motion": "O 91%"}, {"frequency_cm-1": 445, "symmetry": "E", "allowed_in": "Raman and infrared", "gruneisen_parameter": 0.87, "slope_cm-1_per_GPa": 3.8, "kinetic_energy_and_motion": "O 81%, Ge 16%"}, {"frequency_cm-1": 509, "symmetry": "A1", "allowed_in": "Raman", "gruneisen_parameter": 1.02, "slope_cm-1_per_GPa": 5.1, "kinetic_energy_and_motion": "O 92%"}, {"frequency_cm-1": 542, "symmetry": "E", "allowed_in": "Raman and infrared", "gruneisen_parameter": 0.96, "slope_cm-1_per_GPa": 5.1, "kinetic_energy_and_motion": "O 84%, Ge 16%; stretches Ge–O"}, {"frequency_cm-1": 556, "symmetry": "E", "allowed_in": "Raman and infrared", "gruneisen_parameter": 0.98, "slope_cm-1_per_GPa": 5.3, "kinetic_energy_and_motion": "O 83%, Ge 16%; stretches Ge–O"}, {"frequency_cm-1": 564, "symmetry": "A1", "allowed_in": "Raman", "gruneisen_parameter": 0.84, "slope_cm-1_per_GPa": 4.7, "kinetic_energy_and_motion": "O 82%, Ge 18%; stretches Ge–O"}, {"frequency_cm-1": 573, "symmetry": "A2", "allowed_in": "infrared", "gruneisen_parameter": 0.72, "slope_cm-1_per_GPa": 4.0, "kinetic_energy_and_motion": "O 80%, Ge 20%; stretches Ge–O"}, {"frequency_cm-1": 712, "symmetry": "E", "allowed_in": "Raman and infrared", "gruneisen_parameter": 0.58, "slope_cm-1_per_GPa": 4.1, "kinetic_energy_and_motion": "O 91%; stretches Ge–O"}, {"frequency_cm-1": 716, "symmetry": "E", "allowed_in": "Raman and infrared", "gruneisen_parameter": 0.6, "slope_cm-1_per_GPa": 4.2, "kinetic_energy_and_motion": "O 89%; stretches Ge–O"}, {"frequency_cm-1": 772, "symmetry": "A1", "allowed_in": "Raman", "gruneisen_parameter": 0.57, "slope_cm-1_per_GPa": 4.3, "kinetic_energy_and_motion": "O 94%; stretches Ge–O"}, {"frequency_cm-1": 782, "symmetry": "A2", "allowed_in": "infrared", "gruneisen_parameter": 0.55, "slope_cm-1_per_GPa": 4.2, "kinetic_energy_and_motion": "O 79%, Ge 21%; stretches Ge–O"}, {"frequency_cm-1": 798, "symmetry": "A2", "allowed_in": "infrared", "gruneisen_parameter": 0.3, "slope_cm-1_per_GPa": 2.4, "kinetic_energy_and_motion": "O 86%; stretches Ge–O"}, {"frequency_cm-1": 798, "symmetry": "A1", "allowed_in": "Raman", "gruneisen_parameter": 0.29, "slope_cm-1_per_GPa": 2.3, "kinetic_energy_and_motion": "O 89%; stretches Ge–O"}, {"frequency_cm-1": 804, "symmetry": "E", "allowed_in": "Raman and infrared", "gruneisen_parameter": 0.45, "slope_cm-1_per_GPa": 3.6, "kinetic_energy_and_motion": "O 94%; stretches Ge–O"}, {"frequency_cm-1": 823, "symmetry": "A2", "allowed_in": "infrared", "gruneisen_parameter": 0.51, "slope_cm-1_per_GPa": 4.1, "kinetic_energy_and_motion": "O 90%; stretches Ge–O"}, {"frequency_cm-1": 825, "symmetry": "E", "allowed_in": "Raman and infrared", "gruneisen_parameter": 0.65, "slope_cm-1_per_GPa": 5.3, "kinetic_energy_and_motion": "O 80%, Ge 19%; stretches Ge–O"}, {"frequency_cm-1": 837, "symmetry": "A1", "allowed_in": "Raman", "gruneisen_parameter": 0.5, "slope_cm-1_per_GPa": 4.1, "kinetic_energy_and_motion": "O 91%; stretches Ge–O"}], "bulk_modulus_GPa": 102, "percent_change_of_axes_for_1_percent_of_volume": {"a": 0.41, "c": 0.17}}, "structure": {"cell": {"a": 8.013, "c": 5.071}, "sites": [["Ca", "3e", 0.4138, 0, 0], ["Zn", "1a", 0, 0, 0], ["Ge", "2d", "1/3", "2/3", 0.5229], ["Ge", "3f", 0.7598, 0, 0.5], ["O", "2d", "1/3", "2/3", 0.1864], ["O", "6g", 0.0845, 0.2318, 0.258], ["O", "6g", 0.1434, 0.6797, 0.6848]], "relaxed_in": "r²SCAN", "starting_structure": "a calculated one from the Alexandria database"}, "ground_state": {"method": "r²SCAN", "program": "dft", "energy_above_hull_meV_per_atom": 25, "magnetic_order": "none"}, "notes_on_the_results": {"notes": ["A separate calculation of its harmonic spectrum, by frozen waves, found no imaginary mode at its own wavevectors."]}, "run_times": {"this_property": ["r²SCAN relaxation in a fixed cell, 5 runs (23 atoms, 180 k-points): from 14 s (1 step) to 29 s (5 steps) on 16 vCPUs (AMD EPYC), summing to 1.7 min.", "r²SCAN DFPT Γ-point phonons with their ground state, 3 runs (23 atoms, 36 k-points): 62 to 78 s each on 16 vCPUs (Intel Xeon), summing to 3.4 min.", "Together these used 81 vCPU-minutes."]}}